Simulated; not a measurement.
{"formula": "RhPdZnAl", "space_group": "P4mm", "property": "vacancy", "of": {"defect": "Zn vacancy", "charge": 0}, "method": {"name": "r²SCAN supercell, relaxed in a fixed cell", "program": "dft", "known_error": "In 25 pure metals the vacancy's energy was 0.3 eV from the measured one on average and up to 1.1 eV off; no alloy or metallic compound was checked, and of magnetic compounds only two oxides, whose O vacancies were 0.3 and 0.9 eV too high."}, "notes": ["It is in a supercell of 64 atoms that repeats every 10.4 Å.", "In the compound the chemical potential of Zn is at most its element's, and wherever it is lower, the vacancy costs less by as much."], "values": {"formation_energy_with_its_atom_put_in_its_element_eV": 1.44, "the_same_with_no_atom_moved_eV": 1.51, "element_as": "hcp Zn (space group P6_3/mmc)", "change_of_net_moment_muB": 0.0}, "structure": {"cell": {"a": 3.022, "c": 5.955}, "sites": [["Rh", "1a", 0, 0, 0], ["Pd", "1a", 0, 0, 0.4887], ["Zn", "1b", 0.5, 0.5, 0.7481], ["Al", "1b", 0.5, 0.5, 0.2322]], "relaxed_in": "r²SCAN", "starting_structure": "a calculated one from the Alexandria database"}, "ground_state": {"method": "r²SCAN", "program": "dft", "energy_above_hull_meV_per_atom": 54, "magnetic_order": "none"}, "notes_on_the_results": {"notes": ["Relaxing moves the nearest atoms: 4 Rh by under 0.01 Å; 4 Pd by 0.03 Å inwards; 2 Al by 0.05 Å inwards on average; 4 Zn by 0.03 Å inwards.", "A learned potential (PET-OMat) gave DFT its first guess, and found no other low minimum by pushing the atoms around this vacancy."]}, "run_times": {"this_property": ["The learned potential PET-OMat, relaxations of a supercell with a vacancy (63 atoms, 1 defect position): 24 s on 16 vCPUs (AMD EPYC).", "r²SCAN relaxation in a fixed cell, 2 runs (3×3×3 k-mesh): 19 s (63 atoms, 3 steps) and 21 s (64 atoms, 4 steps) on 16 vCPUs (AMD EPYC).", "r²SCAN single point, 4 runs (63 atoms): from 21 s (3×3×3 k-mesh) to 2.5 min (192 k-points) on 16 vCPUs, summing to 3.9 min.", "r²SCAN single point, 2 runs (4 atoms): 5 s (432 k-points) and 27 s (3,072 k-points) on 4 vCPUs (Intel Xeon).", "Together these used 81 vCPU-minutes.", "Its runs, timed or not, include those on the perfect crystal, but not any shared ones behind its element's energy."]}}